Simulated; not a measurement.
{"formula": "K4Mo2O6S2·3H2O", "space_group": "C2/c", "property": "surface energy and band edges", "of": {"face": "(1 1 0)", "termination": "H, with O at 0.09 Å beneath it as cut"}, "method": {"name": "r²SCAN on a slab, with HSE06 for the band edges that are marked so", "program": "dft", "known_error": "In our tests on ten faces, ionisation energies were on average 0.4 eV off in HSE06 and 0.8 in r²SCAN, and up to 1.1 and 1.7 too low (MgO), and seven faces' affinities 0.3 and 0.4 eV off on average, and up to 0.9 and 1.2; the surface energy is untested."}, "notes": ["The band edges are the crystal's own, and leave out the face's states in the gap.", "The cut breaks 8.4 K–O (2.71 to 2.94 Å) and 6.7 K–S (3.28 to 3.63 Å) bonds per nm², for the two new faces together.", "The slab is bare and stoichiometric. A learned potential (PET-OMat) chose its cut and starting positions, from which r²SCAN relaxed it, with its middle held. A reconstruction may have been missed.", "The remaining notes are on the crystal's structure and ground state.", "In a wide-gap oxide of Ti, V, Nb, Ta, Mo or W, the gap in r²SCAN is typically 0 to 15% below the measured edge of absorption, by our tests."], "structure": {"cell": {"a": 9.867, "b": 8.356, "c": 18.492, "beta": 99.34}, "sites": [["K", "8f", 0.0677, 0.1944, 0.0611], ["K", "8f", 0.2067, 0.0134, 0.7861], ["Mo", "8f", 0.0757, 0.3842, 0.8794], ["O", "4e", 0, 0.2097, 0.25], ["O", "8f", 0.0201, 0.4425, 0.1493], ["O", "8f", 0.1627, 0.4097, 0.9693], ["O", "8f", 0.1949, 0.1148, 0.4286], ["O", "8f", 0.1993, 0.3431, 0.8241], ["H", "8f", 0.0042, 0.2844, 0.2096], ["H", "8f", 0.2378, 0.304, 0.5789], ["H", "8f", 0.2455, 0.0446, 0.4659], ["S", "8f", 0.0647, 0.1728, 0.6235]], "relaxed_in": "r²SCAN", "starting_structure": "a calculated one from the Materials Project", "slab": {"atoms": 138, "thickness_A": 19.0, "surface_cell": {"a": 6.47, "b": 18.49, "gamma": 82.9}}}, "values": {"surface_energy_J_per_m2": 0.24, "ionisation_energy_eV": 6.06, "electron_affinity_eV": 2.47, "ionisation_energy_hse06_eV": 6.55, "electron_affinity_hse06_eV": 2.16, "gap_at_face_eV": 2.88, "filled_surface_states_above_valence_top_eV": 0.52, "empty_surface_states_below_conduction_bottom_eV": 0.19, "tensile_surface_stress_averaged_over_directions_N_per_m": -0.1, "outer_atoms_move_out_from_slab_middle_A": {"H": 0.06}}, "ground_state": {"method": "r²SCAN", "program": "dft", "energy_above_hull_meV_per_atom": 0, "magnetic_order": "none"}, "run_times": {"this_property": ["The learned potential PET-OMat, first guess at the structure, which DFT may not use (46 atoms): 11 s on 4 vCPUs (Intel Xeon).", "The learned potential PET-OMat, screening and relaxations of candidate slabs, 4 runs: from 2.7 min (at most 128 atoms, 1 face) to 32 min (at most 200 atoms, 11 faces) on 16 vCPUs (AMD EPYC), summing to 57 min.", "r²SCAN relaxation in a fixed cell, 8 runs (cell with vacuum): from 33 s (92 atoms, 9 k-points, 5 steps) to 4.8 min (230 atoms, 2 k-points, 14 steps) on 16 vCPUs, summing to 12 min.", "r²SCAN single point, 14 runs: from 12 s (46 atoms, 36 k-points) to 3.8 min (230 atoms, 6 k-points, cell with vacuum) on 16 vCPUs, summing to 15 min.", "r²SCAN single point (46 atoms, 4 k-points, cell with vacuum): 23 s on 4 vCPUs (AMD EPYC).", "r²SCAN single point with band energies, 5 runs: from 10 s (46 atoms, 15 k-points, bands at 1 k-point) to 6.0 min (230 atoms, 6 k-points, bands at 11 k-points, cell with vacuum) on 16 vCPUs, summing to 13 min.", "r²SCAN single point with band energies (46 atoms, 9 k-points, bands at 1 k-point): 17 s on 4 vCPUs (AMD EPYC).", "HSE06 single point with band energies (46 atoms, 9 k-points, bands at 3 k-points): 21 s on 16 vCPUs (AMD EPYC).", "HSE06 single point, 4 runs (cell with vacuum): from 28 s (46 atoms, 4 k-points) to 3.5 min (138 atoms, 2 k-points) on 16 vCPUs (AMD EPYC), summing to 7.9 min.", "Together these used 28 vCPU-hours.", "These runs were for 4 cuts of its faces together."]}}